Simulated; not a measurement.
{"formula": "ZrNi15Zn4", "space_group": "P4/mmm", "property": "orbital make-up of the electronic states", "method": {"name": "r²SCAN, with Löwdin's projections of the states", "program": "our DFT code", "known_error": "In our tests on 61 crystals, our DFT code and VASP agreed within 0.05 eV on a centre and 1 point on a share nine times in ten, but another choice of orbitals often changes a share by 10 to 60% of itself, and typically moves a centre by 0.1 eV, or by 0.3 for an early metal's d and 0.7 for a metal's p."}, "notes": ["Our DFT code projects the states on free atoms' orbitals, made orthogonal by Löwdin's method, and our own script averages over energy, so counts and shares are approximate.", "A shell's centre is the mean energy of the middle 80% of its filled states, over all its element's atoms, and its marks are the means around their 10% and 90% points. Its count includes its share of the bonds, so a formally empty shell has one too.", "In our tests against measurement (in arXiv:1505.05245 and arXiv:2007.11150), r²SCAN put the d states of Zn and Cd 1.6 to 3.2 eV too high.", "Energies are from the Fermi level, and states are counted down to −12 eV, or −17 for Zr 4d and Zn 3d. A shell may have gaps between its marks, so its centre is a mean and needn't be a level. Weight in a distant band can pull a mark far out, and the centre too.", "Densities of states are of both spins, and are converged to about 5%, except beside narrow peaks and in dips. Those at the Fermi level are averaged over about 0.1 eV, so beside a steep edge they take in its tail.", "The rest of the states lies in shells that aren't named, such as most elements' outer s, or in no orbital, as between the atoms. Most metals' empty p shells aren't projected on, so their neighbours' counts and shares take in part of that weight.", "The remaining notes are on the crystal's structure and ground state.", "r²SCAN can give a metal moments that are too large, or that the real one lacks, and can choose the wrong order."], "caution": "The crystal's structure or ground state is in some doubt; see the notes after the results.", "structure": {"cell": {"a": 3.598, "c": 17.586}, "sites": [["Zr", "1a", 0, 0, 0], ["Ni", "1c", 0.5, 0.5, 0], ["Ni", "2e", 0, 0.5, 0.5], ["Ni", "2h", 0.5, 0.5, 0.2063], ["Ni", "2h", 0.5, 0.5, 0.4025], ["Ni", "4i", 0, 0.5, 0.1091], ["Ni", "4i", 0, 0.5, 0.3044], ["Zn", "2g", 0, 0, 0.2073], ["Zn", "2g", 0, 0, 0.4022]], "relaxed_in": "r²SCAN", "starting_structure": "a calculated one from the Alexandria database"}, "values": {"filled_shells": {"Zr 4d": {"electrons_per_atom": 3.3, "centre_eV": -3.09, "lower_mark_eV": -4.8, "upper_mark_eV": -1.0}, "Ni 3d": {"electrons_per_atom": 8.9, "centre_eV": -1.88, "lower_mark_eV": -3.6, "upper_mark_eV": -0.6}, "Zn 3d": {"electrons_per_atom": 10.0, "centre_eV": -7.22, "lower_mark_eV": -7.4, "upper_mark_eV": -6.5}}, "states_at_the_fermi_level_per_eV_per_atom": 0.61, "mean_states_per_eV_per_atom_in_ranges_from_the_fermi_level": {"−1.5 to 0 eV": 2.01, "−0.3 to 0 eV": 0.75, "0 to 0.3 eV": 0.6, "0 to 1.5 eV": 0.43}, "shares_at_the_fermi_level_percent": {"Ni 3d": 79, "Zr 4d": 2, "Zn 3d": 1, "the rest": 18}, "states_at_the_fermi_level_per_eV_per_atom_of_its_element": {"Zr 4d": 0.29, "Ni 3d": 0.64, "Zn 3d": 0.021}}, "ground_state": {"method": "r²SCAN", "program": "our DFT code", "energy_above_hull_meV_per_atom": 32, "magnetic_order": "ferromagnetic", "kind_of_order_is_decided_in_this_method": false}, "notes_on_the_results": {"notes": ["Within 1.5 eV of the Fermi level the density of states, per eV and atom and averaged over about 0.1 eV, is highest (2.85) at −1.25 eV. Within 1.5 eV of the Fermi level it is lowest (0.24) at +1.15 eV.", "The remaining notes are on the crystal's structure and ground state.", "The magnetic order is undecided, since the lowest states are too close to rank with confidence."]}, "run_times": {"this_property": ["Our DFT code, r²SCAN single point with density of states (20 atoms, 300 k-points, 1,296-point k-mesh for the density of states, spin-polarised): 2.6 min on 16 vCPUs (Intel Xeon)."]}}